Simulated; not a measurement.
{"formula": "PuP2S6", "space_group": "P4_2/m", "property": "magnetic ground state among collinear orders", "method": {"name": "r²SCAN+rVV10", "program": "dft", "known_error": "On compounds of Ce, Yb and the actinides in our tests, it told rightly whether a magnet has a net moment or is an antiferromagnet in 29 of 41, and gave moments to 30 of 43 that have no magnetic order."}, "notes": ["The moments are spins alone, and a site's is that within a sphere whose radius is about 0.4 of its atom's shortest bond.", "A label such as S1 counts that element's sites, in the structure's order.", "The values with spin–orbit coupling rest on a further run, with no atom moved and the spins started along c. All the others leave it out. A small change in an actinide's spin doesn't show that the coupling matters little.", "A partly filled 5f shell has several states in r²SCAN, and a calculation can end in one that is up to 0.1 eV per atom above the lowest, with another gap and another ranking of the magnetic orders.", "The moments on plutonium are the spins alone, without the orbital moment, which opposes the spin and is usually as large or larger. The real moments on plutonium, and their order, may be quite different, or they may vanish. With five 5f electrons plutonium's real moment is about 1 μB at most, and with six it is zero, so a larger spin here doesn't mean a larger real moment.", "r²SCAN puts the filled 5f levels of plutonium too high and the empty ones too low, so the real gap may be much wider than r²SCAN's."], "caution": "Some of these results are doubtful; see the notes after them.", "structure": {"cell": {"a": 6.832, "c": 9.743}, "sites": [["Pu", "2e", 0, 0, 0.25], ["P", "4j", 0.0602, 0.3476, 0], ["S", "4j", 0.1808, 0.8276, 0], ["S", "8k", 0.2186, 0.3177, 0.1725]], "relaxed_in": "r²SCAN+rVV10", "starting_structure": "a guess, made by putting other elements into another crystal's structure, and relaxing or resizing it with learned potentials"}, "values": {"magnetic_order": "antiferromagnetic", "kind_of_order_is_decided_in_this_method": true, "net_moment_μB_per_formula_unit": 0.0, "site_moments_μB": {"Pu": [4.12, -4.12], "S1": [0.04, -0.04, 0.0], "S2": [0.04, -0.04]}, "with_spin_orbit": {"sizes_of_spin_moments_μB": {"Pu": 3.89}}, "without_it_on_the_same_k_points": {"sizes_of_spin_moments_μB": {"Pu": 4.12}}, "list_of_orders_from_another_structure_or_filling": [{"order": "spins opposed in half of the Pu–Pu pairs at 4.87 Å and half at 6.84 Å", "energy_meV_per_magnetic_atom": -35}, {"order": "the ground state's order (spins opposed in half of the Pu–Pu pairs at 4.87 Å and none at 6.84 Å)", "energy_meV_per_magnetic_atom": -34}, {"order": "spins opposed in half of the Pu–Pu pairs at 4.87 Å and all at 6.84 Å", "energy_meV_per_magnetic_atom": -34}, {"order": "spins opposed in none of the Pu–Pu pairs at 4.87 Å and half at 6.84 Å", "energy_meV_per_magnetic_atom": -32}, {"order": "parallel spins", "energy_meV_per_magnetic_atom": 0}, {"order": "spins opposed in all of the Pu–Pu pairs at 4.87 Å and none at 6.84 Å", "energy_meV_per_magnetic_atom": 4.1}]}, "ground_state": {"method": "r²SCAN+rVV10", "program": "dft", "energy_above_hull_meV_per_atom": 0}, "notes_on_the_results": {"notes": ["By their coarse meshes of k-points, the list's energies can be several meV off.", "Spins are opposed in half of the Pu–Pu pairs at 4.87 Å and in none at 6.83 Å. The spins form (001) layers 4.9 Å apart, two up and two down.", "This is the lowest state found from nine collinear starts. The list's distances and energies, per Pu, are from rougher runs with fewer k-points, on the structure to which parallel spins first relaxed. With the two compared states relaxed and with the full k-points, this state lies 1.1 meV per Pu below parallel spins. The order that is lowest in the list has no final run to set against this one, so the pattern of the opposed spins is in doubt. The list leaves out further states, from −1.9 up.", "Parallel spins gain 44 meV per Pu by a distortion that changes the crystal's symmetry, to which an opposed order led, and the comparison allows for that. Much of that gain may come from another filling of the f orbitals, and not from the atoms' moves.", "In its magnetic order, a distortion strains the crystal by up to 1.5% and shifts atoms by up to 0.04 Å, which is averaged out in the structure that is given.", "The list is from before parallel spins gained 44 meV per Pu, so its differences hold much of that gain, and aren't couplings of the spins."]}}